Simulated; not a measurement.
{"formula": "LaNi4Sn6", "space_group": "Fmm2", "property": "orbital make-up of the electronic states", "method": {"name": "r²SCAN, with Löwdin's projections of the states", "program": "our DFT code", "known_error": "In our tests on 61 crystals, our DFT code and VASP agreed within 0.05 eV on a centre and 1 point on a share nine times in ten, but another choice of orbitals often changes a share by 10 to 60% of itself, and typically moves a centre by 0.1 eV, or by 0.3 for an early metal's d and 0.7 for a metal's p."}, "notes": ["Our DFT code projects the states on free atoms' orbitals, made orthogonal by Löwdin's method, and our own script averages over energy, so counts and shares are approximate.", "A shell's centre is the mean energy of the middle 80% of its filled states, over all its element's atoms, and its marks are the means around their 10% and 90% points. Its count includes its share of the bonds, so a formally empty shell has one too.", "Energies are from the Fermi level, and states are counted down to −12 eV, or −17 for La 5d, Sn 5s and Sn 5p. A shell may have gaps between its marks, so its centre is a mean and needn't be a level. Weight in a distant band can pull a mark far out, and the centre too.", "Densities of states are of both spins, and are converged to about 5%, except beside narrow peaks and in dips. Those at the Fermi level are averaged over about 0.1 eV, so beside a steep edge they take in its tail.", "The rest of the states lies in shells that aren't named, such as most elements' outer s, or in no orbital, as between the atoms. Most metals' empty p shells aren't projected on, so their neighbours' counts and shares take in part of that weight.", "The d shell of La is wide enough to take in part of the neighbours' states, so its weight in the filled states and at the Fermi level can be too high.", "The f shell of La is empty in the free atom, so its count is mixed in from other states, and its weight in the filled states and at the Fermi level depends much on the projection.", "These states are calculated without spin–orbit coupling, which would split Sn 5p."], "structure": {"cell": {"a": 9.402, "b": 9.983, "c": 9.316}, "sites": [["La", "4a", 0, 0, 0], ["Ni", "8c", 0, 0.1685, 0.4249], ["Ni", "8d", 0.1555, 0, 0.5869], ["Sn", "8b", 0.25, 0.25, 0.0053], ["Sn", "8c", 0, 0.1896, 0.7068], ["Sn", "8d", 0.1821, 0, 0.3048]], "relaxed_in": "r²SCAN", "starting_structure": "a calculated one from the Alexandria database"}, "values": {"filled_shells": {"La 5d": {"electrons_per_atom": 2.4, "centre_eV": -2.87, "lower_mark_eV": -7.9, "upper_mark_eV": -0.3}, "La 4f": {"electrons_per_atom": 0.2, "centre_eV": -1.76, "lower_mark_eV": -5.1, "upper_mark_eV": -0.2}, "Ni 3d": {"electrons_per_atom": 9.0, "centre_eV": -2.19, "lower_mark_eV": -3.6, "upper_mark_eV": -1.0}, "Sn 5s": {"electrons_per_atom": 1.5, "centre_eV": -7.76, "lower_mark_eV": -10.3, "upper_mark_eV": -3.2}, "Sn 5p": {"electrons_per_atom": 2.7, "centre_eV": -3.56, "lower_mark_eV": -7.7, "upper_mark_eV": -1.0}}, "states_at_the_fermi_level_per_eV_per_atom": 0.47, "mean_states_per_eV_per_atom_in_ranges_from_the_fermi_level": {"−1.5 to 0 eV": 0.55, "−0.3 to 0 eV": 0.59, "0 to 0.3 eV": 0.44, "0 to 1.5 eV": 0.51}, "shares_at_the_fermi_level_percent": {"Ni 3d": 40, "Sn 5p": 34, "La 5d": 11, "Sn 5s": 10, "La 4f": 2, "the rest": 4}, "states_at_the_fermi_level_per_eV_per_atom_of_its_element": {"La 5d": 0.56, "La 4f": 0.11, "Ni 3d": 0.51, "Sn 5s": 0.082, "Sn 5p": 0.29}}, "ground_state": {"method": "r²SCAN", "program": "our DFT code", "energy_above_hull_meV_per_atom": 104, "magnetic_order": "none"}, "notes_on_the_results": {"notes": ["Within 1.5 eV of the Fermi level the density of states, per eV and atom and averaged over about 0.1 eV, is highest (1.29) at the lower end of that range. Within 1.5 eV of the Fermi level it is lowest (0.21) at −1.20 eV."]}, "run_times": {"this_property": ["Our DFT code, r²SCAN single point with density of states (11 atoms, 7×7×7 k-mesh, 13×13×13 k-mesh for the density of states): 3.1 min on 16 vCPUs (Intel Xeon)."]}}